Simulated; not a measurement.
{"formula": "Gd3MgPdCd2Ga2", "space_group": "Amm2", "property": "electric field gradients and quadrupole couplings", "method": {"name": "r²SCAN", "program": "our DFT code", "known_error": "In our tests on 74 crystals, none a known magnet or with a U, 83 quadrupole couplings lay typically 10% from the measured ones, but small ones can be far off, and in four salts with nearly degenerate d orbitals Fe's Mössbauer splittings were mostly 1.6 to 3 times too large."}, "notes": ["The gradients are for atoms at rest. Vzz is the tensor's principal value of largest size. A coupling is the size of eQVzz/h, for the isotope's tabulated quadrupole moment Q (Stone, IAEA, INDC(NDS)-0833, 2021). A site's number counts its element's sites in the structure's order.", "Spin–orbit coupling is left out, which can move the gradients at and beside Gd. In our tests it moved some heavy elements' by next to nothing, and Bi's in Bi₂Se₃ by over half.", "The gradient at Pd is what is left of large parts that cancel. In our repeats of gradients over 0.3 × 10²¹ V/m² that passed our other checks, our DFT code's and VASP's sizes differed by over a quarter at 3 of 36 sites of Pd and 12 of 55 of Pt.", "The gradient at Gd1 and Gd2 is less sure than the known error says: in our tests on three metals, Gd's was 0.4 to 1.6 times the measured one.", "The gradients are those of the magnetic state, whose order, uneven filling of the orbitals or slight distortion can give a site a gradient or an asymmetry that the structure's symmetry forbids. Where it makes a site's atoms differ, the largest is given. An NQR line leaves out the hyperfine field of that order, which would split it.", "The remaining notes are on the crystal's structure and ground state.", "r²SCAN can choose the wrong magnetic order in a metal."], "caution": "Some of these results are doubtful; see the notes after them.", "values": {"sites": {"Gd1": {"Vzz_1e21_V_per_m2": -9.12, "asymmetry": 0.7, "isotope": "155Gd", "quadrupole_coupling_size_MHz": 280, "highest_NQR_line_MHz": 151}, "Gd2": {"Vzz_1e21_V_per_m2": -7.98, "asymmetry": 0.61, "isotope": "155Gd", "quadrupole_coupling_size_MHz": 245, "highest_NQR_line_MHz": 130}, "Mg": {"Vzz_1e21_V_per_m2": -0.35, "asymmetry": 0.04, "isotope": "25Mg", "quadrupole_coupling_size_MHz": 1.69, "highest_NQR_line_MHz": 0.507}, "Pd": {"Vzz_1e21_V_per_m2": 4.76, "asymmetry": 0.84, "isotope": "105Pd", "quadrupole_coupling_size_MHz": 75.9, "highest_NQR_line_MHz": 20.6}, "Cd": {"Vzz_1e21_V_per_m2": -1.5, "asymmetry": 0.24}, "Ga": {"Vzz_1e21_V_per_m2": -5.8, "asymmetry": 0.39, "Vzz_axis": "along a", "isotope": "69Ga", "quadrupole_coupling_size_MHz": 24.0, "highest_NQR_line_MHz": 12.3}}}, "structure": {"cell": {"a": 4.382, "b": 12.706, "c": 7.257}, "sites": [["Gd", "2a", 0, 0, 0], ["Gd", "4d", 0, 0.2081, 0.3877], ["Mg", "2b", 0.5, 0, 0.3613], ["Pd", "2a", 0, 0, 0.5888], ["Cd", "4e", 0.5, 0.124, 0.7141], ["Ga", "4e", 0.5, 0.1633, 0.0961]], "relaxed_in": "r²SCAN", "starting_structure": "a calculated one from the Open Quantum Materials Database"}, "ground_state": {"method": "r²SCAN", "program": "our DFT code", "energy_above_hull_meV_per_atom": 0, "magnetic_order": "ferromagnetic", "kind_of_order_is_decided_in_this_method": false}, "notes_on_the_results": {"notes": ["By Löwdin's projections, Ga's p orbital along the axis of Vzz holds 1.00 electrons, and the two across it 0.99 each on average. These counts move charge from anions to cations, so they compare only between sites with like neighbours, and to about 0.03 electron. In our tests an imbalance of under 0.2 electron followed the gradient poorly.", "At Gd1, Gd2, Mg, Pd and Cd, a coarser mesh of k-points may change the gradient by up to a quarter, or by 0.04 × 10²¹ V/m² where it is small.", "Where the asymmetry is near 1, Vzz's sign and axis say little.", "The remaining notes are on the crystal's structure and ground state.", "The magnetic order is undecided, since the lowest states are too close to rank with confidence."]}, "run_times": {"this_property": ["Our DFT code, r²SCAN single point with electric field gradients, 2 runs (9 atoms, spin-polarised): 3.5 min (960 k-points) and 6.8 min (2,112 k-points) on 16 vCPUs (Intel Xeon).", "Our DFT code, r²SCAN single point (9 atoms, 480 k-points, spin-polarised): 51 s on 16 vCPUs (AMD EPYC).", "Together these used 3.0 vCPU-hours."]}}